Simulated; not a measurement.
{"formula": "YSc2In", "space_group": "P4/mmm", "property": "magnetic ground state among collinear orders", "method": {"name": "r²SCAN", "program": "dft", "known_error": "On metals with no moment on V to Ni or in an f shell in our tests, it told rightly whether a magnet has a net moment or is an antiferromagnet in 4 of 7, gave moments to 7 of 18 that have no magnetic order, and made weak magnets' moments several times too large. Its competing phases and elements may have used any of our builds. Put on one zero, their energies agreed within 0.13 meV per atom in nine of ten, but about one magnetic run in fifty ended in another state."}, "notes": ["The moments are spins alone, and a site's is that within a sphere whose radius is about 0.4 of its atom's shortest bond.", "The polarisation is averaged over about 0.1 eV.", "r²SCAN can give a metal moments that are too large, or that the real one lacks, and can choose the wrong order."], "caution": "Some of these results are doubtful; see the notes after them.", "values": {"magnetic_order": "ferromagnetic", "kind_of_order_is_decided_in_this_method": true, "net_moment_μB_per_formula_unit": 1.84, "magnetisation_T": 0.21, "site_moments_μB": {"Y": 0.3, "Sc": 0.53, "In": -0.08}, "spin_polarisation_at_fermi_level_percent": 73, "list_of_orders": [{"order": "parallel spins", "energy_meV_per_magnetic_atom": 0}, {"order": "spins opposed in half of the Sc–Sc pairs at 4.64 Å (0.1 μB on Y and 0.6 μB on only half of the Sc)", "energy_meV_per_magnetic_atom": 10.6}, {"order": "spins opposed in none of the Sc–Sc pairs at 3.28 Å, half of the Sc–Y pairs at 3.29 Å, none of the Sc–Sc pairs at 4.64 Å and all of the Y–Y pairs at 4.68 Å (0.3 μB on Sc)", "energy_meV_per_magnetic_atom": 16.8}]}, "structure": {"cell": {"a": 4.639, "c": 4.68}, "sites": [["Y", "1a", 0, 0, 0], ["Sc", "2e", 0, 0.5, 0.5], ["In", "1c", 0.5, 0.5, 0]], "relaxed_in": "r²SCAN", "starting_structure": "a calculated one from the Alexandria database"}, "ground_state": {"method": "r²SCAN", "program": "dft", "energy_above_hull_meV_per_atom": 42}, "notes_on_the_results": {"notes": ["By their coarse meshes of k-points, the list's energies can be several meV off.", "This is the lowest state found from ten collinear starts. The list's distances and energies, per Y or Sc atom, are from rougher runs with fewer k-points, on the structure relaxed from parallel spins. With the two compared states relaxed and with the full k-points, the best other state (spins opposed in half of the Sc–Sc pairs at 3.28 Å, 1/4 of Sc–Y at 3.29 Å, half of Sc–Sc at 4.64 Å and none of Y–Y at 4.68 Å) lies 6.7 meV per Y or Sc atom higher. The list leaves out further states, from +24 up."]}}